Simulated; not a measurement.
{"formula": "C3H9ClN2O2", "space_group": "P2_1", "property": "spin–orbit splittings at the band edges", "method": {"name": "r²SCAN with spin–orbit coupling", "program": "dft", "known_error": "In our tests on 11 semiconductors with no atom heavier than tellurium, r²SCAN's split-off energies were typically 5% under the measured ones (in Carrier and Wei, arXiv:cond-mat/0403409), while its gaps are usually too narrow, and its spin splittings have had only one test against measurement (Sakano et al., arXiv:1205.3005)."}, "notes": ["The bands, and so the gap, were made self-consistent with spin–orbit coupling, with no atom moved.", "Coordinates of k are in the reciprocal axes of the conventional cell.", "The remaining notes are on the crystal's structure and ground state.", "In a crystal of molecules, the gap in r²SCAN+rVV10 was typically 35 to 45% narrower than by G₀W₀ in our tests."], "caution": "The crystal's structure or ground state is in some doubt; see the notes after the results.", "structure": {"cell": {"a": 7.686, "b": 4.993, "c": 8.05, "beta": 96.24}, "sites": [["C", "2a", 0.0322, 0, 0.3069], ["C", "2a", 0.1187, 0.3043, 0.7297], ["C", "2a", 0.1795, 0.2782, 0.9147], ["H", "2a", 0.0773, 0.1065, 0.6832], ["H", "2a", 0.0674, 0.2119, 0.9777], ["H", "2a", 0.1972, 0.7391, 0.2055], ["H", "2a", 0.2201, 0.4044, 0.5113], ["H", "2a", 0.3401, 0.4901, 0.0651], ["H", "2a", 0.2899, 0.0419, 0.279], ["H", "2a", 0.2803, 0.1226, 0.9315], ["H", "2a", 0.3629, 0.2489, 0.6491], ["H", "2a", 0.3163, 0.5747, 0.6762], ["O", "2a", 0.0104, 0.22, 0.3722], ["O", "2a", 0.2447, 0.5285, 0.9773], ["N", "2a", 0.1855, 0.9153, 0.2652], ["N", "2a", 0.2641, 0.3918, 0.6361], ["Cl", "2a", 0.5168, 0.8972, 0.7035]], "relaxed_in": "r²SCAN+rVV10", "starting_structure": "a measured one from the Crystallography Open Database"}, "values": {"r²SCAN_gap_without_the_coupling_eV": 5.51, "r²SCAN_gap_with_the_coupling_eV": 5.5, "valence_top_at": "zone-boundary point k = (0, 0.5, 0)", "conduction_bottom_at": "near k = (0, 0.38, 0)", "valence_spin_splitting_meV": 0, "valence_spin_splitting_coefficient_α_eV_Å": "under 0.05", "conduction_spin_splitting_meV": 1}, "ground_state": {"method": "r²SCAN+rVV10", "program": "dft", "energy_above_hull_meV_per_atom": 132, "magnetic_order": "none"}, "notes_on_the_results": {"notes": ["Without the coupling, neither edge is a threefold level that lies clear of the other bands, so no split-off energy is given.", "Spins at the valence edge: the band's two branches lie within 1 meV of each other. Near the zone-boundary point k = (0, 0.5, 0) they have no splitting that is linear in k, or one with a coefficient under 0.05 eV Å. The fit gives about 0.018, which is too small to be resolved here.", "Spins at the conduction edge: the band's two branches lie within 1 meV of each other. The edge lies 0.157 Å⁻¹ from the zone-boundary point k = (0, 0.5, 0), where time reversal makes them meet, and 65 meV lower than the band there. That is more than the splitting, so the edge has been moved by something else, and no linear coefficient describes it.", "The remaining notes are on the crystal's structure and ground state.", "The crystal's relaxation moved far from the starting structure."]}, "run_times": {"this_property": ["r²SCAN single point (34 atoms, 32 k-points): 8 s on 4 vCPUs (AMD EPYC).", "r²SCAN single point (34 atoms, 120 k-points): 7 s on 16 vCPUs (AMD EPYC).", "r²SCAN single point with band energies, 3 runs (34 atoms, 32 k-points): from 9 s (bands at 17 k-points) to 16 s (bands at 89 k-points) on 16 vCPUs (AMD EPYC), summing to 37 s.", "r²SCAN+SOC single point with band energies (34 atoms, 32 k-points, with a search for the band edges over many further k-points): 59 s on 16 vCPUs (AMD EPYC).", "Together these used 28 vCPU-minutes."]}}